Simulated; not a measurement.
{"formula": "Ba3BiSc2O9", "space_group": "P-3m1", "property": "Bader charges", "method": {"name": "r²SCAN, with Bader's analysis of the density", "program": "our DFT code", "known_error": "In our tests on over 100 crystals, our DFT code's and VASP's mean charges of an element differed by 0.01 e in the median, and by about 0.3 e at most, in perchlorates, where our DFT code's match a calculation with all the electrons."}, "notes": ["A Bader charge is not an oxidation state: in a salt it's usually smaller, and in an alloy it also counts how the atoms share the space.", "Our own script averages the atoms' charges, and gives any maximum of the density on a bond between two like atoms of a non-metal or metalloid to those atoms.", "Electrons between the atoms, as in an electride, count as an atom's unless the density has a maximum there.", "The values leave out spin–orbit coupling.", "The remaining notes are on the crystal's structure and ground state.", "r²SCAN can give a metal moments that are too large, or that the real one lacks, and can choose the wrong order."], "caution": "The crystal's structure or ground state is in some doubt; see the notes after the results.", "structure": {"cell": {"a": 5.917, "c": 7.278}, "sites": [["Ba", "1a", 0, 0, 0], ["Ba", "2d", "1/3", "2/3", 0.3289], ["Bi", "1b", 0, 0, 0.5], ["Sc", "2d", "1/3", "2/3", 0.8353], ["O", "3e", 0.5, 0, 0], ["O", "6i", 0.1661, 0.8339, 0.6662]], "relaxed_in": "r²SCAN", "starting_structure": "a calculated one from the Alexandria database"}, "values": {"mean_charges_e": {"Ba": 1.59, "Bi": 2.62, "Sc": 2.09, "O": -1.28}, "mean_basin_volumes_Å3": {"Ba": 22.6, "Bi": 11.8, "Sc": 8.2, "O": 13.9}}, "ground_state": {"method": "r²SCAN", "program": "our DFT code", "energy_above_hull_meV_per_atom": 35, "magnetic_order": "ferromagnetic", "kind_of_order_is_decided_in_this_method": false}, "notes_on_the_results": {"notes": ["The remaining notes are on the crystal's structure and ground state.", "The magnetic order is undecided, since the lowest states are too close to rank with confidence.", "The ground state's Fermi level lies about 0.3 eV below a gap of about 2.7 eV, with 1 hole between them for every 15 atoms. The crystal's carriers and moments are those of holes in its anions' p bands. A functional without exact exchange spreads such holes too far, and so can a hybrid on the same symmetric structure. A real crystal would probably trap them, on single anions or in bonds between two, and not be a magnetic metal."]}, "run_times": {"this_property": ["Our DFT code, r²SCAN single point with Bader charges (15 atoms, 486 k-points, spin-polarised): 29 s on 16 vCPUs (AMD EPYC)."]}}